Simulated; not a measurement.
{"formula": "ZrP2S6", "space_group": "P4_2/m", "property": "band gap under pressure", "method": {"name": "r²SCAN, from cells of slightly less and more volume with the shape and atoms relaxed, at 0 K", "program": "dft", "known_error": "In our tests of r²SCAN on nine mostly stiff crystals without moments, the gap's dE/d ln V was on average 1.0 eV from the measured one and its dE/dP 7 meV per GPa, though a soft crystal's error per GPa can be many times that."}, "notes": ["The remaining notes are on the crystal's structure and ground state.", "The gap in r²SCAN is typically 20 to 30% too narrow, by our tests."], "caution": "Some of these results are doubtful; see the notes after them.", "structure": {"cell": {"a": 6.799, "c": 9.548}, "sites": [["Zr", "2e", 0, 0, 0.25], ["P", "4j", 0.0554, 0.3431, 0], ["S", "4j", 0.1807, 0.8405, 0], ["S", "8k", 0.2071, 0.3067, 0.1791]], "relaxed_in": "r²SCAN", "starting_structure": "a calculated one from the Materials Project"}, "values": {"gap_slope_with_pressure_meV_per_GPa": 30.4, "gap_slope_with_log_volume_eV": -0.7, "least_direct_gap_slope_with_log_volume_eV": -0.15, "hydrostatic_bulk_modulus_GPa": 22.8}, "ground_state": {"method": "r²SCAN", "program": "dft", "energy_above_hull_meV_per_atom": 0, "band_gap_eV": 1.9, "magnetic_order": "none"}, "notes_on_the_results": {"notes": ["With 2% less and more volume (steps of 0.02 in ln V), and the shape and atoms relaxed, the pressure changes by +0.48 and −0.44 GPa, which is a bulk modulus of 22.8 GPa. Each 1% of volume changes a by 0.45% and c by 0.10%.", "The r²SCAN gap changes by +13 meV when squeezed and by −14 meV when stretched, so dE/d ln V is −0.70 eV and dE/dP is 30.4 meV per GPa.", "The least direct gap changes by +3 meV when squeezed and by −3 meV when stretched, so its dE/d ln V is −0.15 eV and its dE/dP is 6.5 meV per GPa.", "A slope of under 1 eV in the volume is within the method's error, so even its sign is unsure."]}, "run_times": {"this_property": ["r²SCAN relaxation in a fixed cell, 5 runs (18 atoms, 96 k-points): from 8 s (1 step) to 51 s (6 steps) on 16 vCPUs (AMD EPYC), summing to 1.8 min.", "r²SCAN single point with band energies, 3 runs (18 atoms, 36 k-points): from 5 s (bands at 45 k-points) to 6 s (bands at 23 k-points) on 16 vCPUs (AMD EPYC), summing to 16 s.", "Together these used 33 vCPU-minutes."]}}